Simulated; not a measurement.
{"step": "MoF6* + H* → MoF5* + HF*", "face": "Mo(321)", "about": "Part of a network of reactions for the thermal atomic layer deposition of Mo on itself. The slab was cut from the crystal at rev-vdW-DF2's lattice (a = 3.149 Å), and is 8.2 Å thick, with its lowest 45% of atoms held. It has narrow (110) terraces, between close-packed steps. In rev-vdW-DF2's tests of this slab with Cl, CO and an adatom, a finer k-mesh than the energies' moved an energy of adsorption by up to 0.02 eV (0.9%), a wider cell (where the site was the same) by 0.010 eV (0.5%), and more held layers by 0.007 eV (0.4%), where the percentages are of those energies' mean size.", "method": "Plane-wave PAW DFT in our DFT code. rev-vdW-DF2 made the structures and vibrations, from starts that learned potentials proposed, and r²SCAN+rVV10, optB88-vdW and RPBE are single points on those structures. optB88-vdW is close kin to rev-vdW-DF2, so their agreement shows little, and RPBE has no dispersion, so it binds large fragments too weakly. A star marks what is adsorbed. Each fragment is alone in its cell on a clean face, where a film that grows is crowded and rough. Energies are electronic, with no zero-point energy unless they say so. The slab is Mo66, with its lowest 30 atoms held, in a cell of 1.11 nm² by 25 Å, with a dipole correction. Its k-mesh is 2×2 shifted for structures and 3×3 for energies, which are extrapolated from a Gaussian smearing of 0.2 eV. Each energy had a search for lower electronic states. rev-vdW-DF2's also tested for a magnet, and the other methods have spin only where it found one. Wavenumbers are with the slab held still, so by the reduced mass the stretch of a bond to one of its atoms is too low, by up to about half where that atom is much the lighter. Reactants and products are each at their lowest found, and apart, from runs that aren't among those timed here. For a metal complex that any cycle doses, a whole silane, H2, O2, O3 and N2O, that is only among the forms in which it lands from the gas. Atoms count as bonded within 1.22 times the sum of their covalent radii plus 0.1 Å, and hollows of different stacking aren't told apart.", "search": "The learned potential PET-MAD began 36 scans and 80 guesses with the bonds half made, and refined the lowest. Another learned potential climbed from 32 copies of the lowest tops. DFT tried 2 of the lowest paths, and a lower one may exist. Moves between sites and conformers are taken to be faster than the step. One calculator jumped between all these structures, which is the likely cause of any warning on its trajectory's energy.", "known_errors": ["Against 15 barriers of small molecules on Ru, Rh, Ir and NiAl, derived from measurements (three are those of functionals that match molecular beams, one of them RPBE), the mean absolute error was 0.41 eV (46% of the mean size) in rev-vdW-DF2, 0.50 (55%) in r²SCAN+rVV10, 0.35 (39%) in optB88-vdW and 0.16 (18%) in RPBE. On average rev-vdW-DF2 put the 7 from the gas 0.56 eV (77%) too low, the 5 splittings on the surface 0.29 eV (31%) too low and the 3 recombinations 0.28 eV (22%) too high. In rev-vdW-DF2, 29 differences between them of over 0.2 eV (0.87 on average) were 58% off, and 86% had the right sign. So rev-vdW-DF2 missed our pass mark (0.2 eV and 25%, with differences under 50% off and 85% right in sign). RPBE met it. Trends between faces are barely tested. No measured case had a halogen, a precursor or a large ligand, or was on Mo or a silicide.", "In all 26 whole reactions that were checked against tabulated enthalpies (of metal halides, carbonyls and RuO₄), all four methods put the way from the gaseous precursor to the film too far uphill, by a mean 1.6 to 1.9 eV a molecule (47% to 57% of the mean size). Their spread doesn't show this error, and how it's shared among the steps is unknown.", "A random 162 steps were searched again on PET-MAD alone, about three times as hard and from another seed. In rev-vdW-DF2 its top was over 0.1 eV lower (about 14% of a typical barrier) in 24, and that much higher in 11. Only 10 of the lower ones were converged saddles that lead to the products, and those were at most 0.5 eV lower.", "As a test of the program alone, VASP made r²SCAN+rVV10 single points on the same structures for 1099 steps of smaller fragments without spin. Its barriers differed from our DFT code's by a mean 0.004 eV (0.6% of their mean size), and by at most 0.03."], "outcome": "On the lowest proposed path DFT couldn't converge this step's saddle, so the barrier is only an estimate, which may be too high or too low. The top is no stationary point: DFT relaxed it with its reacting coordinates held where PET-MAD's path was highest, and with springs on any other bond within the adsorbate that was about to part. ", "in_rev-vdW-DF2": {"apart": {"H*": "H to 2 Mo", "MoF5*": "Mo to 6 Mo; F to 1 Mo (×4)", "HF*": "F to 1 Mo"}, "at_the_top": {"bonds_to_the_slab_Å": {"Mo1–Mo(s)": [2.48, 2.92, 3.02, 3.1], "F2–Mo(s)": [2.12], "F4–Mo(s)": [2.07], "F5–Mo(s)": [2.14], "F6–Mo(s)": [2.14], "F7–Mo(s)": [2.33]}, "own_bonds_Å": {"Mo1–F2": 2.08, "Mo1–F3": 1.88, "Mo1–F4": 2.14, "Mo1–F5": 2.04, "Mo1–F6": 2.0, "F7–H8": 1.04}, "bader_charge_e": -1.82, "bader_charges_e": {"Mo1": 1.67, "F2": -0.68, "F3": -0.59, "F4": -0.66, "F5": -0.67, "F6": -0.66, "F7": -0.73, "H8": 0.49}, "work_function_eV": {"clean": 4.45, "with_it": 5.22}, "d_band_centre_of_the_bonded_atoms_when_clean_eV": -0.19, "largest_move_of_a_slab_atom_Å": 0.16, "structure_Å": "Mo1 0.00 0.00 1.82; F2 -0.09 -2.05 1.44; F3 1.07 -0.74 3.18; F4 1.63 1.38 1.99; F5 -0.81 1.85 2.08; F6 -1.93 -0.27 1.36; F7 -4.39 1.01 1.17; H8 -5.23 1.09 0.57; Mo(s) -1.48 0.07 -0.70; Mo(s) 0.49 -1.77 -0.58; Mo(s) -0.53 2.51 0.06; Mo(s) 1.65 0.61 0.07; Mo(s) -3.46 1.98 -0.74"}}, "notes": ["MoF6* has no energy, as it relaxed to MoF4* + 2 F*."], "run_times": ["a search for a fragment's poses with the learned potential PET-MAD (73 atoms): 2,243 s on 16 vCPUs (Intel Xeon).", "a search for a step's saddles with the learned potential PET-MAD (74 atoms): 2,419 s on 16 vCPUs (AMD EPYC).", "rev-vdW-DF2 search for a saddle and its ends in our DFT code, with the learned potential PET-MAD choosing the steps (74 atoms): 2,679 s on 16 vCPUs (Intel Xeon).", "rev-vdW-DF2 relaxation of a slab in our DFT code (66 atoms): 29 s on 16 vCPUs (AMD EPYC).", "rev-vdW-DF2 single point on a slab in our DFT code, with a search for lower electronic states, 3 runs (66 to 74 atoms): 16 to 807 s each on 16 vCPUs (AMD EPYC, Intel Xeon).", "r²SCAN+rVV10 single point on a slab in our DFT code, with a search for lower electronic states, 2 runs (66 to 74 atoms): 117 to 194 s each on 16 vCPUs (AMD EPYC).", "optB88-vdW single point on a slab in our DFT code, with a search for lower electronic states, 2 runs (66 to 74 atoms): 36 to 44 s each on 16 vCPUs (AMD EPYC).", "RPBE single point on a slab in our DFT code, with a search for lower electronic states, 2 runs (66 to 74 atoms): 34 to 97 s each on 16 vCPUs (AMD EPYC, Intel Xeon).", "searches for saddles and their ends with a learned potential, and not DFT (74 atoms): 23 s on one shared H100.", "rev-vdW-DF2 force constants of an adsorbate by finite differences in our DFT code, 2 runs (74 atoms): 326 to 340 s each on 16 vCPUs (AMD EPYC)."]}